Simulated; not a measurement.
{"formula": "BaFe2I8", "space_group": "C2/m", "property": "effective masses", "method": {"name": "r²SCAN+U+rVV10 without spin–orbit coupling or phonons, as the bare bands' conductivity masses, averaged over each edge's carriers at 300 K", "program": "The DFT code and BoltzTraP2 26.3.1", "known_error": "We have no test on magnets, whose masses depend strongly on the functional and the U."}, "notes": ["A carrier's mass is the harmonic mean over directions.", "The distance to the next band is the least at one k-point, among the states within 0.1 eV of the edge.", "Spin–orbit coupling on its heavy atoms can change the masses markedly.", "The moments are held in their order, which a real crystal may have lost at 300 K. Another order, even of nearly the same energy, can halve or double a heavy mass.", "These masses can depend strongly on the U, and with the same U two codes differed by a quarter in one of our tests. Real carriers in such a crystal may hop as small polarons, which are left out.", "The remaining notes are on the crystal's structure and ground state.", "In our tests on five chlorides and bromides, the gap in r²SCAN with a U was up to 1.5 eV too narrow.", "With spin–orbit coupling a gap in r²SCAN+U+rVV10 is usually too narrow, so it needn't be nearer the real one than the gap without.", "r²SCAN+U+rVV10 can choose the wrong magnetic order, or give one to a crystal that really has none."], "caution": "The crystal's structure or ground state is in some doubt; see the notes after the results.", "structure": {"cell": {"a": 14.527, "b": 8.212, "c": 8.381, "beta": 105.99}, "sites": [["Ba", "2a", 0, 0, 0], ["Fe", "4i", 0.1982, 0, 0.6818], ["I", "4i", 0.1771, 0, 0.3679], ["I", "4i", 0.3783, 0, 0.8098], ["I", "8j", 0.1154, 0.2469, 0.7701]], "relaxed_in": "r²SCAN+U+rVV10 (U = 2.5 eV on Fe)", "starting_structure": "a calculated one from the Alexandria database"}, "values": {"electron_mass_mₑ": 2.9, "electron_masses_by_direction_mₑ": {"along b": 1.3, "at 15° from a": 4.5, "at 15° from the normal to the ab plane": 18}, "electron_density_of_states_mass_mₑ": 3.1, "effective_density_of_conduction_states_at_300_K_per_cm3": 1.3e+20, "distance_to_the_next_conduction_band_of_its_spin_eV": 0.0, "hole_mass_mₑ": 2.0, "hole_masses_by_direction_mₑ": {"along b": 0.98, "at 4° from c": 3.2, "at 4° from the normal to the bc plane": 5.8}, "hole_density_of_states_mass_mₑ": 2.6, "effective_density_of_valence_states_at_300_K_per_cm3": 1e+20, "distance_to_the_next_valence_band_of_its_spin_eV": 0.0}, "ground_state": {"method": "r²SCAN+U+rVV10", "program": "dft", "energy_above_hull_meV_per_atom": 110, "magnetic_order": "antiferromagnetic"}, "notes_on_the_results": {"notes": ["The magnetic cell is twice as large as the crystal's primitive cell. That folds the bands, so the next band can be the same one, brought from another wavevector.", "The remaining notes are on the crystal's structure and ground state.", "The crystal's relaxation moved far from the starting structure.", "The ground state's band edges weren't searched for again with spin–orbit coupling, so its gap with that may be too wide."]}, "run_times": {"this_property": ["r²SCAN+U+rVV10 single point with band energies, 6 runs (22 atoms, 48 k-points, spin-polarised): from 35 s (bands at 22 k-points) to 5.2 min (bands at 320 k-points) on 16 vCPUs, summing to 16 min.", "BoltzTraP2, band interpolation and Boltzmann transport (22 atoms, 34 bands, 423 irreducible k-points): 22 s on 4 vCPUs (Intel Xeon).", "Together these used 4.4 vCPU-hours."]}}